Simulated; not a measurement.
{"formula": "Bi4Sb2S9", "space_group": "C2/c", "property": "phonon spectrum", "method": {"name": "harmonic phonons by finite displacements in r²SCAN+rVV10", "program": "Our DFT code for the forces and phonopy 4.13 for the interpolation, with our own scripts for the force constants and sums", "known_error": "In our tests of r²SCAN, 11 of 136 crystals with a measured structure had an imaginary mode, and in 7 crystals whose lowest mode was at 20i to 73i cm⁻¹, VASP's lay within 9 cm⁻¹ of it."}, "notes": ["The LO–TO splitting is from Born charges and ε∞ found by perturbation theory in our DFT code with r²SCAN.", "The optical frequencies at Γ are without the shift of the longitudinal modes.", "The zone's boundary is listed only where a wave doubles the cell.", "A negative frequency is an imaginary one.", "Wavevectors q are in the reciprocal axes of the conventional cell.", "The vibrations are calculated without spin–orbit coupling, which can shift them with such heavy atoms.", "The remaining notes are on the crystal's structure and ground state.", "Without spin–orbit coupling, the gap in r²SCAN+rVV10 of a compound of Pb, Bi or Po can be far wider than the real one, as it is in PbTe and Bi₂Te₃.", "With spin–orbit coupling a gap in r²SCAN+rVV10 is usually too narrow, so it needn't be nearer the real one than the gap without."], "caution": "Some of these results are doubtful; see the notes after them.", "structure": {"cell": {"a": 11.401, "b": 7.698, "c": 18.958, "beta": 88.01}, "sites": [["Bi", "8f", 0.166, 0.0097, 0.4803], ["Bi", "8f", 0.163, 0.0125, 0.6793], ["Sb", "8f", 0.0095, 0.5002, 0.8457], ["S", "4e", 0, 0.7368, 0.25], ["S", "8f", 0.0174, 0.1599, 0.0731], ["S", "8f", 0.1506, 0.3332, 0.2657], ["S", "8f", 0.1582, 0.2522, 0.5791], ["S", "8f", 0.1767, 0.3496, 0.9035]], "relaxed_in": "r²SCAN+rVV10", "starting_structure": "a calculated one from the Alexandria database"}, "values": {"has_imaginary_modes": null, "highest_frequency_cm-1": 320, "optical_frequencies_at_gamma_cm-1": [24, 24, 25, 26, 33, 36, 38, 39, 42, 43, 44, 46, 47, 54, 57, 57, 62, 68, 69, 70, 78, 80, 81, 96, 98, 98, 99, 104, 105, 106, 107, 114, 115, 116, 117, 118, 119, 120, 124, 132, 132, 136, 139, 140, 145, 152, 155, 159, 166, 168, 174, 183, 187, 198, 206, 208, 220, 220, 225, 226, 230, 234, 235, 240, 241, 243, 243, 244, 251, 252, 260, 262, 267, 269, 274, 274, 275, 277, 277, 292, 294, 300, 302, 306, 306, 308, 310], "highest_longitudinal_frequency_at_gamma_cm-1": 315, "frequencies_at_zone_boundary_cm-1": {"q = (1, 0, 0)": [-2, 14, 19, 20, 25, 30, 33, 34, 37, 38, 40, 41, 42, 43, 46, 50, 51, 56, 57, 62, 63, 68, 76, 81, 82, 85, 91, 94, 96, 100, 102, 105, 106, 109, 112, 112, 114, 115, 119, 121, 123, 130, 131, 132, 137, 139, 144, 147, 161, 167, 177, 177, 178, 178, 179, 184, 189, 195, 201, 204, 205, 212, 214, 220, 222, 225, 235, 238, 240, 243, 247, 250, 254, 261, 264, 265, 268, 271, 273, 277, 281, 288, 292, 294, 302, 303, 311, 311, 314, 318], "q = (1, 0, 1/2)": [7, 7, 23, 23, 26, 26, 34, 34, 38, 38, 40, 40, 43, 43, 48, 48, 54, 54, 57, 57, 70, 70, 77, 77, 85, 85, 90, 90, 99, 99, 104, 104, 108, 108, 113, 113, 114, 114, 118, 118, 126, 126, 132, 132, 140, 140, 144, 144, 165, 165, 177, 177, 178, 178, 180, 180, 195, 195, 198, 198, 208, 208, 215, 215, 228, 228, 235, 235, 242, 242, 252, 252, 254, 254, 262, 262, 270, 270, 280, 280, 283, 283, 292, 292, 304, 304, 310, 310, 316, 316], "q = (0, 0, 1/2)": [14, 14, 14, 14, 20, 20, 31, 31, 36, 36, 41, 41, 44, 44, 46, 46, 55, 55, 60, 60, 65, 65, 78, 78, 82, 82, 95, 95, 98, 98, 105, 105, 108, 108, 113, 113, 118, 118, 119, 119, 123, 123, 132, 132, 138, 138, 142, 142, 157, 157, 166, 166, 174, 174, 190, 190, 207, 207, 222, 222, 224, 224, 231, 231, 234, 234, 241, 241, 248, 248, 249, 249, 261, 261, 266, 266, 273, 273, 276, 276, 284, 284, 294, 294, 302, 302, 306, 306, 309, 309], "q = (1/2, 1/2, 0)": [16, 24, 24, 26, 30, 30, 32, 35, 35, 39, 40, 43, 44, 46, 48, 51, 51, 53, 61, 64, 65, 69, 72, 76, 81, 81, 87, 91, 97, 98, 103, 106, 107, 108, 110, 111, 116, 118, 121, 123, 123, 126, 130, 134, 135, 136, 144, 146, 159, 161, 164, 170, 173, 174, 179, 191, 196, 200, 206, 209, 216, 218, 224, 225, 226, 230, 232, 234, 240, 240, 246, 249, 256, 263, 267, 268, 272, 276, 278, 279, 281, 285, 289, 293, 296, 300, 306, 306, 309, 314], "q = (1/2, 1/2, 1/2)": [22, 23, 24, 26, 28, 29, 34, 35, 37, 38, 39, 42, 43, 46, 48, 52, 52, 53, 61, 62, 65, 70, 72, 77, 79, 82, 87, 90, 96, 100, 102, 104, 106, 110, 110, 111, 116, 118, 120, 122, 126, 127, 130, 131, 135, 139, 143, 146, 159, 163, 164, 173, 173, 174, 179, 192, 201, 202, 205, 212, 212, 218, 219, 225, 225, 228, 232, 236, 236, 240, 244, 252, 257, 265, 265, 268, 273, 277, 279, 280, 281, 284, 289, 294, 296, 301, 304, 307, 308, 314]}, "dispersion_cm-1": {"(ζ, 0, 0)": {"ζ = 0": [0, 0, 0, 24, 24, 25, 26, 33, 36, 38, 39, 42, 43, 43, 46, 47, 54, 57, 61, 62, 68, 70, 73, 78, 80, 81, 96, 97, 98, 100, 104, 105, 106, 107, 114, 115, 116, 118, 119, 120, 124, 128, 132, 136, 139, 139, 140, 145, 153, 155, 159, 166, 168, 174, 183, 195, 205, 206, 208, 220, 220, 225, 226, 230, 234, 240, 240, 241, 243, 244, 251, 252, 260, 262, 267, 269, 274, 274, 275, 277, 277, 288, 293, 294, 300, 302, 306, 308, 310, 314], "ζ = 1/3*": [-6, 13, 15, 17, 19, 21, 25, 31, 35, 39, 41, 41, 45, 46, 47, 49, 53, 56, 58, 58, 60, 71, 74, 81, 82, 83, 88, 91, 98, 104, 105, 106, 108, 112, 115, 115, 116, 119, 119, 119, 124, 128, 134, 137, 138, 139, 143, 146, 157, 157, 164, 166, 174, 179, 189, 196, 199, 201, 206, 207, 216, 217, 221, 223, 228, 235, 237, 243, 246, 246, 248, 249, 251, 259, 263, 265, 271, 275, 277, 278, 282, 287, 292, 295, 305, 305, 310, 310, 313, 314], "ζ = 1/2*": [7, 13, 16, 19, 24, 26, 28, 29, 34, 35, 38, 41, 45, 46, 47, 51, 52, 53, 54, 59, 61, 73, 77, 81, 83, 84, 85, 85, 99, 105, 105, 107, 108, 112, 115, 116, 117, 118, 118, 119, 123, 128, 132, 134, 139, 141, 142, 148, 157, 161, 169, 170, 177, 181, 194, 194, 195, 196, 200, 201, 212, 215, 219, 220, 224, 233, 235, 238, 244, 244, 248, 248, 252, 258, 261, 267, 271, 273, 277, 278, 282, 285, 293, 294, 306, 306, 310, 311, 316, 316], "ζ = 1": [-2, 14, 19, 20, 25, 30, 33, 34, 37, 38, 40, 41, 42, 43, 46, 50, 51, 56, 57, 62, 63, 68, 76, 81, 82, 85, 91, 94, 96, 100, 102, 105, 106, 109, 112, 112, 114, 115, 119, 121, 123, 130, 131, 132, 137, 139, 144, 147, 161, 167, 177, 177, 178, 178, 179, 184, 189, 195, 201, 204, 205, 212, 214, 220, 222, 225, 235, 238, 240, 243, 247, 250, 254, 261, 264, 265, 268, 271, 273, 277, 281, 288, 292, 294, 302, 303, 311, 311, 314, 318]}, "(0, ζ, 0)": {"ζ = 0": [0, 0, 0, 24, 24, 25, 26, 33, 36, 38, 39, 42, 43, 44, 46, 54, 54, 57, 57, 62, 68, 69, 70, 78, 80, 81, 96, 97, 98, 99, 105, 106, 107, 107, 114, 115, 116, 117, 119, 119, 120, 124, 133, 133, 136, 139, 140, 146, 152, 155, 159, 167, 168, 174, 187, 198, 206, 208, 220, 220, 224, 225, 230, 233, 234, 235, 240, 243, 243, 244, 251, 252, 258, 260, 262, 267, 271, 274, 275, 277, 277, 287, 292, 297, 300, 302, 306, 306, 310, 315], "ζ = 1/4*": [-8, 11, 20, 23, 25, 29, 33, 37, 38, 39, 40, 43, 46, 47, 47, 51, 53, 54, 62, 62, 64, 69, 69, 78, 83, 84, 88, 89, 101, 102, 105, 105, 107, 109, 111, 114, 116, 117, 117, 119, 121, 125, 131, 136, 137, 139, 143, 146, 154, 159, 163, 165, 169, 173, 190, 197, 202, 204, 211, 214, 220, 223, 224, 227, 231, 236, 236, 242, 243, 247, 251, 253, 256, 257, 258, 264, 271, 273, 273, 274, 280, 283, 289, 296, 302, 304, 307, 309, 313, 317], "ζ = 1/2*": [10, 21, 27, 28, 32, 35, 35, 36, 38, 41, 43, 43, 45, 47, 50, 52, 56, 58, 59, 62, 62, 64, 70, 72, 79, 81, 90, 91, 100, 101, 106, 107, 107, 109, 110, 114, 115, 117, 118, 121, 123, 126, 129, 138, 138, 140, 144, 145, 158, 160, 167, 168, 172, 176, 192, 194, 194, 200, 200, 211, 211, 215, 218, 223, 225, 232, 234, 239, 240, 248, 249, 252, 255, 255, 257, 263, 266, 273, 275, 280, 283, 284, 289, 291, 293, 300, 303, 310, 318, 319], "ζ = 1": [-2, 14, 19, 20, 25, 30, 33, 34, 37, 38, 40, 41, 42, 43, 46, 50, 51, 56, 57, 62, 63, 68, 76, 81, 82, 85, 91, 94, 96, 100, 102, 105, 106, 109, 112, 112, 114, 115, 119, 121, 123, 130, 131, 132, 137, 139, 144, 147, 161, 167, 177, 177, 178, 178, 179, 184, 189, 195, 201, 204, 205, 212, 214, 220, 222, 225, 235, 238, 240, 243, 247, 250, 254, 261, 264, 265, 268, 271, 273, 277, 281, 288, 292, 294, 302, 303, 311, 311, 314, 318]}, "(0, 0, ζ)": {"ζ = 0": [0, 0, 0, 24, 24, 26, 26, 33, 36, 38, 39, 42, 43, 43, 46, 47, 54, 57, 58, 62, 68, 69, 70, 78, 80, 81, 96, 97, 98, 100, 104, 105, 107, 107, 114, 115, 116, 118, 119, 119, 120, 124, 132, 133, 136, 139, 140, 145, 155, 159, 164, 166, 174, 176, 183, 198, 206, 208, 220, 220, 225, 226, 227, 232, 234, 240, 241, 243, 243, 244, 251, 252, 258, 262, 267, 269, 272, 274, 274, 277, 277, 287, 294, 297, 300, 302, 306, 306, 308, 310], "ζ = 1/4*": [7, 7, 11, 20, 20, 28, 29, 31, 35, 37, 41, 41, 44, 44, 46, 47, 54, 57, 58, 63, 64, 67, 75, 79, 80, 82, 95, 97, 98, 98, 104, 106, 106, 108, 114, 114, 117, 118, 119, 119, 121, 124, 132, 132, 136, 139, 141, 144, 156, 158, 165, 166, 174, 175, 185, 195, 206, 208, 221, 222, 224, 225, 228, 232, 233, 237, 241, 241, 246, 246, 251, 251, 259, 262, 267, 267, 272, 273, 275, 277, 280, 286, 294, 296, 301, 303, 304, 307, 308, 310], "ζ = 1/2": [14, 14, 14, 14, 20, 20, 31, 31, 36, 36, 41, 41, 44, 44, 46, 46, 55, 55, 60, 60, 65, 65, 78, 78, 82, 82, 95, 95, 98, 98, 105, 105, 108, 108, 113, 113, 118, 118, 119, 119, 123, 123, 132, 132, 138, 138, 142, 142, 157, 157, 166, 166, 174, 174, 190, 190, 207, 207, 222, 222, 224, 224, 231, 231, 234, 234, 241, 241, 248, 248, 249, 249, 261, 261, 266, 266, 273, 273, 276, 276, 284, 284, 294, 294, 302, 302, 306, 306, 309, 309]}}, "density_of_states": {"bin_width_cm-1": 20, "percent_of_modes": [2, 9, 10, 5, 6, 11, 7, 4, 5, 4, 5, 6, 6, 7, 5, 6], "percent_imaginary": 0.2}, "mean_frequency_cm-1": null, "zero_point_energy_meV_per_atom": null, "vibrational_entropy_J_per_K_mol_atoms": null, "isochoric_heat_capacity_J_per_K_mol_atoms": null}, "ground_state": {"method": "r²SCAN+rVV10", "program": "our DFT code", "energy_above_hull_meV_per_atom": 75, "magnetic_order": "none"}, "notes_on_the_results": {"notes": ["The force constants are from frozen waves at 6 distinct wavevectors, on a superlattice that is at least 13 Å across. One more wave was calculated, where the interpolation was imaginary. One further wave was calculated apart, and the interpolation doesn't use it.", "It isn't settled whether any mode is imaginary. The lowest calculated mode is 2i cm⁻¹ at the zone-boundary point q = (1, 0, 0). That mode's stiffness is within the calculation's noise of zero. It has 62% of its kinetic energy on Bi, 24% on S and 14% on Sb. S moves furthest.", "The sums over the modes don't count as values, since they need every mode to be real, which is in doubt. With every imaginary mode, which is 0.2% of all, taken as a real one of the same size, the sums over the zone give a mean frequency of 155 cm⁻¹, a zero-point energy of 28.8 meV per atom, and at 298 K an entropy of 39.3 and a heat capacity of 23.5 J/(K·mol of atoms).", "The dispersion's lines are in the reciprocal axes of the conventional cell, and run from Γ up to the wave that doubles the primitive cell. A point with * is interpolated, which is least sure for the lowest branches, and can make a real mode imaginary. At ζ = 0 the longitudinal modes have their shift for that direction. A mode with * that lies below the lowest calculated one may be the interpolation's own error. Here the interpolation may well make the lowest modes too soft.", "The remaining notes are on the crystal's structure and ground state.", "The ground state's band edges weren't searched for again with spin–orbit coupling, so its gap with that may be too wide."]}, "run_times": {"this_property": ["Our DFT code, r²SCAN+rVV10 single point, 284 runs: from 18 s (30 atoms, 36 k-points) to 7.2 min (180 atoms, 6 k-points) on 16 vCPUs, summing to 13 h.", "Our DFT code, r²SCAN DFPT permittivity and Born charges with their ground state (30 atoms, 24 k-points, further k-points of its own for the field's response): 10 s on one H100 GPU.", "phonopy, phonon spectrum and thermal properties from given force constants (30 atoms): 9 s on 4 vCPUs (AMD EPYC).", "phonopy, phonon density of states from given force constants (30 atoms): 4 s on 4 vCPUs (AMD EPYC).", "phonopy, phonon dispersion from given force constants (30 atoms): 3 s on 4 vCPUs (AMD EPYC).", "Together these used 202 vCPU-hours and 10 s of an H100."]}}